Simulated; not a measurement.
{"formula": "TiPd6Ag", "space_group": "P4/mmm", "property": "optical response and colour of a metal", "method": {"name": "r²SCAN", "program": "dft", "known_error": "In our tests on 21 metals, its reflectance near 633 nm missed the measured one by 4 percentage points in the median, but by 19 to 28 in copper, TiN and AuAl₂, and in an earlier test by 38 in VN."}, "notes": ["The spectrum is that of independent particles, without local fields or spin–orbit coupling. The free electrons' damping isn't calculated, but taken as 0.1 eV. The transitions between bands are smeared by 0.1 eV, and their lifetimes, which would smooth peaks and dips, are left out.", "A reflectance is a flat surface's at normal incidence, and the colour is that of its mirror reflection in daylight. They and ε are means over polarisations. The film is free-standing and has that mean ε, and the sunlight is AM1.5G. The sphere is far smaller than the wavelength, and a value for a range is a mean over photon energy. The dip is the lowest clear local minimum from 390 to 750 nm, and its place is only rough.", "The lowest plasmon is taken as the first energy at which ε₁ rises through zero with an ε₂ under 2, or under 5 if that zero is sharp. The strongest peak of energy loss can lie far higher. Over 8 eV ε₁ often grazes zero, so the plasmon can be many eV wide, and another zero could have counted. Its energy hasn't been tested against measurement."], "structure": {"cell": {"a": 3.924, "c": 7.861}, "sites": [["Ti", "1a", 0, 0, 0], ["Pd", "1c", 0.5, 0.5, 0], ["Pd", "1d", 0.5, 0.5, 0.5], ["Pd", "4i", 0, 0.5, 0.2391], ["Ag", "1b", 0, 0, 0.5]], "relaxed_in": "r²SCAN", "starting_structure": "a calculated one from the Alexandria database"}, "values": {"unscreened_plasma_energy_of_free_electrons_eV": 4.69, "least_unscreened_plasma_energy_over_polarisations_eV": 3.98, "polarisation_of_plasmon_and_onset": "across c", "lowest_plasmon_eV": 8.33, "interband_onset_eV": null, "reflectance_percent": {"450 nm": 63, "550 nm": 67, "633 nm": 67, "650 nm": 67}, "permittivity_at_633_nm": {"ε1": -7.4, "ε2": 40}, "dip_in_reflectance": {"wavelength_nm": 440, "reflectance_percent": 63}, "interband_ε2": {"0.5 eV": 48, "0.75 eV": 26, "1 eV": 21, "1.25 eV": 25, "1.5 eV": 39, "2 eV": 38, "3 eV": 17, "5 eV": 5.5}, "plasmonic_quality_−ε1/ε2_at_633_nm": 0.19, "colour_CIELAB": {"L*": 86, "a*": -1, "b*": 3, "C*": 3}, "sunlight_absorbed_by_an_opaque_piece_percent": 35, "daylight_through_a_10_nm_film_percent": 13, "width_of_hyperbolic_range_eV": 0.0, "absorption_of_a_small_sphere_in_water_um2_per_um3": {"400 to 700 nm": 11, "700 to 1350 nm": 3.6}, "mean_interband_ε2_from_800_to_2500_nm": 29}, "ground_state": {"method": "r²SCAN", "program": "dft", "energy_above_hull_meV_per_atom": 18, "magnetic_order": "none"}, "notes_on_the_results": {"notes": ["The free electrons' plasma energy is 4.69 eV (5.0 across c and 4.0 along c). The plasmon is given for light polarised across c, where the crystal conducts best. That polarisation's ε₁ first rises through zero at 1.03 eV, but with an ε₂ of 22 that is too damped to count as a plasmon. The lowest zero that is sharp, or has little loss, is the plasmon at 8.33 eV.", "Up to 8 eV, the mean ε₂ of the transitions between bands has a local peak of 52 at 1.7 eV. For light polarised across c, the ε₂ of the transitions between bands is already over 1 at 0.3 eV, the lowest energy that is looked at, so no onset is given. A clear window, in which it stays under 1 just above the plasmon, is looked for only where the plasmon lies under 5 eV.", "The absorption of a small sphere of it in water has no strong, clear peak between 0.5 and 5 eV, but rises to 98 μm² per μm³ by 5 eV. The sphere's plasmon needs ε₁ near −3.5 and a small ε₂.", "From 0.90 eV to 1.03 eV, ε₁ is negative for one polarisation and positive for another. But to count as hyperbolic it has to be larger in size than ε₂ in both, and no such range is 0.05 eV wide. Within that stretch it comes nearest at 0.98 eV, where ε is −4.7 + 22i across c and 6.0 + 28i along c."]}, "run_times": {"this_property": ["r²SCAN single point with independent-particle optics (8 atoms, 486 k-points, 144 bands, k·p interpolation between the k-points): 2.7 min on 4 vCPUs (AMD EPYC)."]}}